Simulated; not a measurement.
{"formula": "Mg2CdZnO4", "space_group": "I-42m", "property": "Seebeck coefficient against doping and temperature", "of": {"carriers": "electrons"}, "method": {"name": "Boltzmann equation at a constant relaxation time, on HSE06's bands with spin–orbit coupling, as our own script fitted them to its levels and r²SCAN's", "program": "Our DFT code and BoltzTraP2 26.3.1", "known_error": "In our only tests with gaps over 1 eV in r²SCAN, on three oxides and TiCoSb, whose gaps reach 2.2 eV, it fell short of all 14 measured coefficients, typically by a third."}, "notes": ["BoltzTraP2 interpolated the bands from 142 k-points that symmetry leaves distinct, and misses further points near the edges by about 1 meV.", "Each mass is that of one parabolic band with as many electrons and the same conductivity or Seebeck coefficient.", "The values without an axis are for grains of all orientations side by side.", "While one sign of carrier conducts, the coefficient depends on how the relaxation time changes with energy, and not on its length. The second set of values has scattering in proportion to the density of states, which in doped crystals missed measurements by more, nearly always falling short, and sometimes had the wrong sign.", "The highest power factor is sought among the dopings of 10¹⁷ to 10²¹ per cm³ that give the coefficient the carriers' own sign, and leave the Fermi level within 0.5 eV of the gap.", "Doping only moves the Fermi level in the static crystal's bands, which is crude at 10²¹ per cm³. Phonon drag and polarons are left out, and whether the crystal can be so doped or so heated isn't calculated.", "The remaining notes are on the crystal's structure and ground state.", "The gap of an oxide of Zn, Cd, In or tetravalent Sn in r²SCAN is often half the real one."], "caution": "Some of these results are doubtful; see the notes after them.", "values": {"net_doping_per_cm3": [1e+18, 1e+19, 1e+20, 1e+21], "seebeck_coefficient_microvolt_per_K": {"300 K": [-340, -157, -44, null], "600 K": [-430, -238, -84, null], "900 K": [-484, -289, -119, null]}, "seebeck_coefficient_with_scattering_by_density_of_states_microvolt_per_K": {"300 K": [-291, -119, -25, null], "600 K": [-381, -192, -52, null], "900 K": [-433, -239, -78, null]}, "seebeck_coefficient_by_axis_microvolt_per_K": {"a": {"300 K": [-340, -157, -43, null], "600 K": [-430, -238, -84, null], "900 K": [-484, -289, -118, null]}, "c": {"300 K": [-341, -158, -44, null], "600 K": [-431, -238, -85, null], "900 K": [-485, -290, -120, null]}}, "conductivity_over_relaxation_time_1e18_per_ohm_m_s": {"300 K": [0.091, 0.9, 8.2, null], "600 K": [0.088, 0.87, 8.1, null], "900 K": [0.085, 0.85, 8.0, null]}, "conductivity_over_relaxation_time_by_axis_1e18_per_ohm_m_s": {"a": {"300 K": [0.092, 0.91, 8.3, null], "600 K": [0.089, 0.88, 8.2, null], "900 K": [0.086, 0.85, 8.0, null]}, "c": {"300 K": [0.088, 0.88, 8.1, null], "600 K": [0.086, 0.85, 8.0, null], "900 K": [0.083, 0.83, 7.9, null]}}, "fermi_level_above_the_conduction_band_bottom_eV": {"300 K": [-0.03, 0.04, 0.24, null], "600 K": [-0.13, 0.01, 0.24, null], "900 K": [-0.24, -0.05, 0.22, null]}, "conductivity_mass_in_electron_masses": {"300 K": [0.31, 0.31, 0.34, null], "600 K": [0.32, 0.32, 0.35, null], "900 K": [0.33, 0.33, 0.35, null]}, "seebeck_mass_in_electron_masses": {"300 K": [0.3, 0.3, 0.31, null], "600 K": [0.31, 0.31, 0.32, null], "900 K": [0.31, 0.31, 0.32, null]}, "highest_power_factor_over_relaxation_time_1e10_W_per_m_K2_s": {"300 K": 2.3, "600 K": 6.3, "900 K": 11}, "doping_at_that_power_factor_per_cm3": {"300 K": 1e+19, "600 K": 4e+19, "900 K": 8e+19}, "seebeck_coefficient_at_that_power_factor_microvolt_per_K": {"300 K": -134, "600 K": -134, "900 K": -133}, "gap_of_these_bands_eV": 2.99}, "structure": {"cell": {"a": 4.707, "c": 9.241}, "sites": [["Mg", "4d", 0, 0.5, 0.25], ["Cd", "2a", 0, 0, 0], ["Zn", "2b", 0, 0, 0.5], ["O", "8i", 0.2304, 0.2304, 0.3649]], "relaxed_in": "r²SCAN", "starting_structure": "a calculated one from the Alexandria database"}, "ground_state": {"method": "r²SCAN", "program": "our DFT code", "energy_above_hull_meV_per_atom": 99, "magnetic_order": "none"}, "repeats": [{"of": "Boltzmann transport at a constant relaxation time", "report": ["Where the record gives no value, any figure that this repeat has for it isn't a value either.", "VASP repeated HSE06, without spin–orbit coupling and on a coarser k-mesh, at 42 of the fit's k-points, chiefly those near the carriers' band edges. Its levels near the edges there differ from our DFT code's by up to 13 meV, and the fit was made again with those differences added. What the finer mesh and the coupling do to the bands is still our DFT code's, and is unchecked. The interpolation, the sums and what is assumed of the scattering are the same for both codes.", "The bands then have a gap of 2.97 eV.", "At the same dopings, the Seebeck coefficients in μV/K are −340, −157, −44 and none at 300 K; −430, −238, −84 and none at 600 K; −484, −289, −119 and none at 900 K.", "The doped conductivities over the relaxation time, in 10¹⁸/(Ω m s), are 0.091, 0.9, 8.3 and none at 300 K; 0.088, 0.87, 8.1 and none at 600 K; 0.085, 0.85, 8.0 and none at 900 K."], "run_times": {"this_calculation": ["Our DFT code, HSE06 single point with band energies, 7 runs (8 atoms, 3×3×3 k-mesh, bands at 6 k-points): 5 to 10 s each on 16 vCPUs (AMD EPYC), summing to 53 s.", "BoltzTraP2, band interpolation and Boltzmann transport (8 atoms, 14 bands, 142 irreducible k-points): 12 s on 4 vCPUs (AMD EPYC).", "BoltzTraP2, band interpolation and search for valleys (8 atoms, 14 bands, 142 irreducible k-points): 4 s on 4 vCPUs (AMD EPYC)."]}}], "notes_on_the_results": {"notes": ["The bands are r²SCAN's, corrected by a fit to HSE06's own levels at 43 k-points. Near the edges the fit misses a point that is left out of it by about 2 meV, on average.", "The bands have a gap of 2.99 eV, against a gap of 1.90 eV in r²SCAN with spin–orbit coupling.", "Within 0.3 eV of their bottom, the conduction bands have minima at Γ (one valley).", "A null Seebeck coefficient at one doping is where the Fermi level would lie over 0.5 eV beyond the gap, which wasn't calculated."]}, "run_times": {"this_property": ["Our DFT code, r²SCAN+SOC single point with band energies, 2 runs (8 atoms, 5×5×5 k-mesh): 7 s (bands at 48 k-points) and 14 s (bands at 99 k-points) on 16 vCPUs (AMD EPYC).", "Our DFT code, r²SCAN+SOC single point with band energies, 3 runs (8 atoms, 5×5×5 k-mesh): from 15 s (bands at 6 k-points) to 18 s (bands at 17 k-points) on 4 vCPUs (AMD EPYC), summing to 49 s.", "Our DFT code, HSE06+SOC single point with band energies, 2 runs (8 atoms, 75 k-points, light settings): 55 s (bands at 13 k-points) and 66 s (bands at 18 k-points) on 16 vCPUs (AMD EPYC).", "BoltzTraP2, band interpolation and Boltzmann transport (8 atoms, 14 bands, 142 irreducible k-points): 9 s on 4 vCPUs (AMD EPYC).", "BoltzTraP2, band interpolation and search for valleys (8 atoms, 14 bands, 142 irreducible k-points): 4 s on 4 vCPUs (AMD EPYC)."]}}